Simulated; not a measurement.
{"formula": "Ba2PtRhO6", "space_group": "C2/m", "property": "Bader charges", "method": {"name": "r²SCAN, with Bader's analysis of the density", "program": "our DFT code", "known_error": "In our tests on over 100 crystals, our DFT code's and VASP's mean charges of an element differed by 0.01 e in the median, and by about 0.3 e at most, in perchlorates, where our DFT code's match a calculation with all the electrons."}, "notes": ["Sites are numbered by element in the order of the structure's list, and are given only where an element's atoms differ by 0.05 e or more.", "A Bader charge is not an oxidation state: in a salt it's usually smaller, and in an alloy it also counts how the atoms share the space.", "Our own script averages the atoms' charges, and gives any maximum of the density on a bond between two like atoms of a non-metal or metalloid to those atoms.", "Electrons between the atoms, as in an electride, count as an atom's unless the density has a maximum there.", "The values leave out spin–orbit coupling.", "The remaining notes are on the crystal's structure and ground state.", "Without a U, r²SCAN can turn an insulating oxide or halide with moments into a metal.", "The magnetic orders were compared without spin–orbit coupling, which is strong on Rh, and can change which is lowest.", "r²SCAN can give a metal moments that are too large, or that the real one lacks, and can choose the wrong order."], "caution": "The crystal's structure or ground state is in some doubt; see the notes after the results.", "structure": {"cell": {"a": 9.936, "b": 5.686, "c": 10.273, "beta": 106.1}, "sites": [["Ba", "4i", 0.1236, 0, 0.388], ["Ba", "4i", 0.2966, 0, 0.8618], ["Pt", "4i", 0.3953, 0, 0.224], ["Rh", "2a", 0, 0, 0], ["Rh", "2d", 0, 0.5, 0.5], ["O", "4i", 0.1791, 0, 0.1548], ["O", "4i", 0.4073, 0, 0.6524], ["O", "8j", 0.0878, 0.2487, 0.9127], ["O", "8j", 0.1241, 0.2711, 0.6321]], "relaxed_in": "r²SCAN", "starting_structure": "a calculated one from the Alexandria database"}, "values": {"mean_charges_e": {"Ba": 1.62, "Pt": 1.54, "Rh": 1.49, "O": -1.05}, "charges_of_unlike_sites_e": {"Rh1": 1.67, "Rh2": 1.32}, "mean_basin_volumes_Å3": {"Ba": 21.9, "Pt": 12.5, "Rh": 11.2, "O": 12.0}}, "ground_state": {"method": "r²SCAN", "program": "our DFT code", "energy_above_hull_meV_per_atom": 49, "magnetic_order": "ferromagnetic", "kind_of_order_is_decided_in_this_method": false}, "notes_on_the_results": {"notes": ["The remaining notes are on the crystal's structure and ground state.", "The crystal's relaxation began in space group R-3m with 20 atoms in the primitive cell, and didn't keep that symmetry.", "The magnetic order is undecided, since an order that lay near or below parallel spins in rougher runs has no final run on this structure.", "The ground state's Fermi level lies about 0.5 eV below a gap of about 0.4 eV, with 2 holes between them for every 20 atoms."]}, "run_times": {"this_property": ["Our DFT code, r²SCAN single point with Bader charges (40 atoms, 196 k-points, spin-polarised): 3.7 min on 16 vCPUs (Intel Xeon)."]}}